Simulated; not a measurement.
{"formula": "Rb2Ga2As2O7", "space_group": "P-3m1", "property": "spin–orbit splittings at the band edges", "method": {"name": "r²SCAN with spin–orbit coupling", "program": "dft", "known_error": "In our tests on 11 semiconductors with no atom heavier than tellurium, r²SCAN's split-off energies were typically 5% under the measured ones (in Carrier and Wei, arXiv:cond-mat/0403409), while its gaps are usually too narrow, and its spin splittings have had only one test against measurement (Sakano et al., arXiv:1205.3005)."}, "notes": ["The bands, and so the gap, were made self-consistent with spin–orbit coupling, with no atom moved.", "The crystal has an inversion, which with time reversal keeps every level twofold, so no band's spins are split.", "Coordinates of k are in the reciprocal axes of the conventional cell.", "The remaining notes are on the crystal's structure and ground state.", "The gap in r²SCAN is typically 20 to 30% too narrow, by our tests."], "caution": "The crystal's structure or ground state is in some doubt; see the notes after the results.", "values": {"r²SCAN_gap_without_the_coupling_eV": 4.66, "r²SCAN_gap_with_the_coupling_eV": 4.66, "valence_top_at": "near k = (0.23, 0.13, 0.04)", "conduction_bottom_at": "K", "valence_spin_splitting_meV": 0, "valence_spin_splitting_coefficient_α_eV_Å": 0, "conduction_spin_splitting_meV": 0, "conduction_spin_splitting_coefficient_α_eV_Å": 0}, "structure": {"cell": {"a": 5.579, "c": 8.778}, "sites": [["Rb", "2d", "1/3", "2/3", 0.407], ["Ga", "2c", 0, 0, 0.2008], ["As", "2d", "1/3", "2/3", 0.8203], ["O", "1a", 0, 0, 0], ["O", "6i", 0.1761, 0.8239, 0.7135]], "relaxed_in": "r²SCAN", "starting_structure": "a guess, made by putting other elements into another crystal's structure, and relaxing or resizing it with learned potentials"}, "ground_state": {"method": "r²SCAN", "program": "dft", "energy_above_hull_meV_per_atom": 0, "magnetic_order": "none"}, "notes_on_the_results": {"notes": ["Without the coupling, neither edge is a threefold level that lies clear of the other bands, so no split-off energy is given.", "The remaining notes are on the crystal's structure and ground state.", "Learned potentials relaxed some other structures of this formula and put them higher, and DFT didn't calculate them, so one may still be lower."]}, "run_times": {"this_property": ["r²SCAN+SOC single point with band energies (13 atoms, 48 k-points, with a search for the band edges over many further k-points): 9 s on 16 vCPUs (Intel Xeon)."]}}